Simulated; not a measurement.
{"formula": "ZnMoN2", "space_group": "P6_3mc", "property": "band gap", "method": {"name": "HSE06, without phonons or spin–orbit coupling, but for the values that name the coupling", "program": "dft"}, "notes": ["HSE06's band edges were sought on its k-mesh, at points where the ground state's bands lie at or near their edges, and where its own levels pointed to a narrower gap. So a place that symmetry doesn't fix is usually taken from those bands, and is only rough.", "Coordinates of k are in the reciprocal axes of the conventional cell."], "values": {"band_gap_eV": 0.55, "gap_type": "indirect", "valence_top_at": "Γ", "conduction_bottom_at": "near k = (0.16, 0.16, 0)", "least_direct_gap_eV": 2.05, "least_direct_gap_at": "near k = (0.09, 0.08, 0)", "band_gap_with_spin_orbit_eV": 0.54}, "structure": {"cell": {"a": 2.915, "c": 11.409}, "sites": [["Zn", "2b", "1/3", "2/3", 0], ["Mo", "2b", "1/3", "2/3", 0.2294], ["N", "2b", "1/3", "2/3", 0.6125], ["N", "2b", "1/3", "2/3", 0.8355]], "relaxed_in": "r²SCAN", "starting_structure": "a calculated one from the Materials Project"}, "ground_state": {"method": "r²SCAN", "program": "dft", "energy_above_hull_meV_per_atom": 8, "band_gap_eV": 0.07, "magnetic_order": "none"}, "notes_on_the_results": {"notes": ["The gap with spin–orbit coupling is HSE06's, less the 0.01 eV that the coupling takes from the gap in r²SCAN on this structure."], "on_the_method": {"known_error": "In our tests on 27 semiconductors to which it gave under 1 eV, HSE06 missed the measured gap by 0.2 eV on average."}}, "run_times": {"this_property": ["HSE06 single point with band energies (8 atoms, 243 k-points, bands at 2 k-points): 26 s on 16 vCPUs (AMD EPYC).", "HSE06 single point (8 atoms, 243 k-points): 11 s on 16 vCPUs (AMD EPYC).", "r²SCAN+SOC single point with band energies (8 atoms, 243 k-points, with a search for the band edges): 17 s on 16 vCPUs (AMD EPYC).", "Together these used 14 vCPU-minutes.", "Of these, the runs added for a study of the band edges with spin–orbit coupling used 4.5 vCPU-minutes."]}}